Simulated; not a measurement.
{"film": "amorphous In–Ga–Zn oxide (In:Ga:Zn = 10:1:1)", "defect": "one H in an oxygen vacancy", "method": "Plane-wave PAW DFT in VASP 6.6.1, with the potentials In_d, Ga_d_GW, Zn, O and H, at 450 eV, in a periodic amorphous cell of about 72 metal atoms, made self-consistent at the one k-point (¼, ¼, ¼). Each run begins with a rough one in PBEsol, which in a charged cell gives a BRMIX warning, as it starts from neutral atoms. Every run is a single point at a structure that r²SCAN relaxed in our DFT code, in a cell that a learned potential had quenched. A defect's structure is a minimum from a search about one site. It needn't be the lowest there, nor its charge the stable one. The cell has one defect for about 100 O, and a uniform background cancels any charge. Its O are matched to the perfect film's by the least movement, which also names any vacant site, and a distance from the defect is from the nearest of that site and its H. r²SCAN and LAK are meta-GGAs, and HSE06 is a screened hybrid. A quadrupole coupling, as NMR sees it, is C_Q = eQV_zz/h, where V_zz is the largest principal value in size of the electric field gradient at the nucleus, with the atoms at rest and no spin. η is that tensor's asymmetry, from 0 to 1, and near 1 the sign of C_Q means little. Q is 2.85783 for ²H, −25.58 for ¹⁷O, 772 for ¹¹⁵In, 107 for ⁷¹Ga and 122 for ⁶⁷Zn, in mb (Pyykkö, Mol. Phys. 116, 1328, 2018), the last good to 8%. The cores are frozen, so their polarisation is left out. The atoms described are any H, any hydroxyl's O, the nearest metal to any H on metal and, where electrons are trapped, the nearby metal or pair of metals whose spheres gain most s electrons in r²SCAN. Beside an H, those must also match the metals that hold the electrons in our DFT code. If that leaves no O or no metal, the most changed one is added, which is that within 4 Å whose 1s level the defect moves most, up or down. In, Ga and Zn count as bonded to O within 2.65, 2.35 and 2.5 Å, and to H within 2.45, 2.2 and 2.25, and H to O within 1.3.", "film's_making": "The film is modelled by 7 cubic, periodic and stoichiometric cells of 177 atoms, with no surface and no hydrogen of their own. A learned potential cooled each from a melt, at 30 K/ps from 1,900 to 700 K, at no pressure. Most compositions were cooled more slowly, but those like this one then tend to crystallise. 1 more of this film's cells was dropped for beginning to crystallise. r²SCAN relaxed the cells to zero pressure, though a cube keeps a shear stress of about 1 GPa, and aged them: it put a vacancy (neutral, and +2) or a proton at each O, or a hydride beside each metal atom, relaxed, undid that and relaxed again, and kept any form that was over 0.04 eV lower with no O–O or metal–metal bond. A wider search can still find lower ones. A sputtered or ALD film isn't made so, and its structure may differ.", "known_errors": "Against PySCF's r²SCAN with all electrons in 11 small molecules, the gradients at In, Ga and Zn were on average 10 to 12% too small with the usual potentials, and 2 to 4% with semicore ones, which free the next s and p shells. With either they were about 4% too small at O, and 3% too large at H. In four cells of amorphous InGaZnO₄, semicore potentials raised In's by 10%, Ga's by 9% and Zn's by 4%. No value here is corrected for that. In five defects' cells with the usual potentials, a cutoff of 600 eV or four k-points moved an element's in r²SCAN by under 1% on average. No larger cell was tried, and no second code has repeated a film.", "lab_check": "Against seven measured couplings of Zn, Ga and O in crystalline oxides and hydroxides, r²SCAN's median miss was 20%, which misses our bar of 15%, LAK's 20% and HSE06's 18%. r²SCAN's were 20 to 26% too small at three Ga, 43% at the one Zn, and up to 17% too large at three O. With semicore potentials, which we tried afterwards, its median miss was 18%. We found none at In or H, or in a film.", "series": "Quadrupole couplings: single H atoms in oxygen vacancies in amorphous In–Ga–Zn oxide (In:Ga:Zn = 10:1:1)", "cell": {"name": "cell 1, site 130", "atoms_with_no_defect": "In60 Ga6 Zn6 O105", "side_Å": 13.34, "film's_density_g/cm³": 6.57}, "charge": "+1", "hydrogen_is": "H on metal", "metals_about_the_vacant_site_in_the_perfect_film": "In3", "atoms_within_4_Å_of_the_defect_or_described_below,_by_their_numbers_in_this_cell,_xyz_in_Å": "the vacant site: -0.22 0.15 0.01; H 176: 0.00 0.00 0.00; In 50: 1.86 0.03 -0.41; In 3: -1.03 -1.88 0.69; In 48: -0.51 2.49 -0.09; O 165: 1.39 2.13 -0.93; O 153: -2.59 -1.10 -0.45; O 118: -0.33 -0.78 -2.67; O 167: 2.15 -1.19 1.38; In 14: -2.13 0.08 -2.19; O 93: -0.86 -1.24 2.60; Zn 69: 0.42 -2.37 -1.87; O 123: -2.45 2.20 0.51; O 84: -1.53 2.17 -2.08; Zn 67: 1.02 -0.75 2.94; O 107: 0.37 -3.24 -0.16; O 82: 2.31 -1.78 -1.50; O 133: 2.84 1.50 1.51; O 101: 0.35 3.15 1.86; O 116: 0.44 1.15 3.79", "nuclei": [{"nucleus": "²H of atom 176", "is": "an H on metal", "neighbours_(and_how_many_O_each_metal_has)": "In at 1.90 Å (5 O), In at 2.25 Å (4 O); nearest O at 2.71 and 2.80 Å", "C_Q_MHz": {"r²SCAN": 0.033, "LAK": 0.034, "HSE06": 0.033}, "η": {"r²SCAN": 0.62, "LAK": 0.62, "HSE06": 0.65}}, {"nucleus": "¹⁷O of atom 165", "is": "the most changed O within 4 Å", "neighbours_(and_how_many_O_each_metal_has)": "Ga at 1.90 Å (4 O), In at 2.10 Å (5 O), In at 2.22 Å (5 O), In at 2.32 Å (6 O)", "from_the_defect_Å": 2.71, "in_the_perfect_film": "Ga at 1.88 Å (4 O), In at 2.14 Å (6 O), In at 2.22 Å (5 O), In at 2.24 Å (6 O)", "moved_from_there_Å": 0.08, "in_the_perfect_film_in_r²SCAN": {"C_Q_MHz": 2.31, "η": 0.97}, "C_Q_MHz": {"r²SCAN": 3.43, "LAK": 3.17, "HSE06": 3.6}, "η": {"r²SCAN": 0.11, "LAK": 0.14, "HSE06": 0.09}}, {"nucleus": "¹¹⁵In of atom 50", "is": "the nearest metal to an H on metal", "neighbours": "O at 2.15, 2.16, 2.18, 2.22 and 2.61 Å; H at 1.90 Å; nearest metal In at 3.06 Å", "from_the_defect_Å": 1.9, "in_the_perfect_film": "O at 2.09, 2.16, 2.16, 2.21 and 2.22 Å; nearest metal In at 3.07 Å", "moved_from_there_Å": 0.04, "in_the_perfect_film_in_r²SCAN": {"C_Q_MHz": 253, "η": 0.93}, "C_Q_MHz": {"r²SCAN": 225, "LAK": 222, "HSE06": 234}, "η": {"r²SCAN": 0.72, "LAK": 0.74, "HSE06": 0.71}}], "other_atoms_within_4_Å": {"columns": "the atom (and its neighbours), its distance from the defect in Å, C_Q in MHz in the perfect film in r²SCAN, the same here in r²SCAN, LAK and HSE06, and η here in r²SCAN", "rows": ["In 3 (4 O and 1 H, was 5 O) 2.25 115 213 213 227 0.87", "In 48 (5 O, was 6 O) 2.36 219 -212 -211 -224 0.46", "O 153 (In4) 2.72 3.31 4.42 4.12 4.67 0.36", "O 118 (In2Zn) 2.80 4.87 4.57 4.21 4.82 0.48", "O 167 (In3Zn) 2.82 -2.18 -2.14 -2.06 -2.14 0.04", "In 14 (5 O) 2.92 -181 -193 -192 -205 0.70", "O 93 (In2Zn, was In3Zn) 3.00 1.76 4.30 3.94 4.54 0.14", "Zn 69 (4 O) 3.05 17.9 18.2 18.5 19.2 0.87", "O 123 (In2Ga, was In2GaZn) 3.07 3.48 4.34 4.07 4.57 0.86", "O 84 (In3Ga, was In2Ga) 3.18 -4.61 -4.31 -4.12 -4.43 0.98", "Zn 67 (4 O) 3.20 24.4 27.7 28.5 28.1 0.20", "O 107 (In3Zn) 3.27 -2.62 -2.89 -2.80 -3.03 0.53", "O 82 (In3Zn) 3.28 3.09 3.16 3.08 3.31 0.48", "O 133 (In4, was In3) 3.55 3.79 3.47 3.15 3.70 0.16", "O 101 (In4) 3.57 1.17 1.46 1.42 1.51 0.19", "O 116 (In3Zn) 3.96 2.15 2.52 2.30 2.72 0.42"]}, "run_times": ["r²SCAN ground state, with core levels and field gradients, in VASP, 2 runs (177 atoms): 667 to 693 s each on 16 vCPUs (AMD EPYC).", "LAK ground state, with core levels and field gradients, in VASP (177 atoms): 1,030 s on 16 vCPUs (AMD EPYC).", "HSE06 ground state, with core levels and field gradients, in VASP (177 atoms): 3,344 s on 16 vCPUs (AMD EPYC)."]}